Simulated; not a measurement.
{"property": "how strain changes a point defect's energies", "host": "θ-phase CuAl2", "formula": "CuAl2", "defect": "Ru on a site of Cu", "symbol": "Ru_Cu", "method": "Plane-wave PAW DFT, in a supercell of 96 sites with 6×6×6 k-points, Methfessel–Paxton smearing of 0.2 eV and the defect's own symmetry, at 0 K and without vibrations, dispersion or spin–orbit coupling. It started on that site and was rattled and relaxed, and no other site was searched. PBEsol relaxed the atoms to 0.005 eV/Å without strain, and to 0.01 at each strain of the series. r²SCAN and RPBE each moved the atoms again, without strain. Each method has its own lattice and elastic constants, and its cutoff's middle is 390 eV in PBEsol, 450 eV in r²SCAN and 390 eV in RPBE. Each relaxed cell was searched for lower electronic states of that symmetry. A strained one starts from the unstrained structure and magnetic order, so another form may come lower under strain. Dipoles come from the stress less the perfect supercell's, averaged over the defect's own symmetry.", "known_error": "On about 4×4×4 k-points the main method (PBEsol, or RPBE in Fe, Co and Ni) missed 63 measured volumes of solutes and vacancies in elemental metals by just over 25% of their mean size on average, with every clear sign right, which narrowly fails a mark that was set beforehand. It was worst in iron and for both vacancies that were checked, whose contractions came out about twice the measured ones. No compound was checked. The series' departures from straight lines depend on the k-mesh, and are unsure.", "definitions": "Strain and stress are positive in tension. The conventional cell's a lies along x and its b in the plane of x and y, and tensors are listed as xx, yy, zz, yz, xz and xy. The elastic dipole is minus the formation energy's slope in the strain, with the atoms' chemical potentials fixed. The relaxation volume is that energy's slope in the pressure, where 1 Å³ is 6.24 meV/GPa. It's the crystal's change of volume at a fixed number of sites. An atom's listed neighbours are only its nearest, and may leave out bonds that are over about a tenth longer. Under biaxial strain the crystal is a film on the named plane with a free face, and under uniaxial stress a bar along the named direction with free sides, both by linear elasticity.", "notes": ["In this host the slopes under biaxial strain or uniaxial stress may depend on the k-mesh. In three of eight repeats on a finer k-mesh in non-cubic metals, a single defect's slope under biaxial strain or uniaxial stress moved by 12 to 17%, while its volume held."], "host_crystal": {"space_group": "I4/mcm", "a_b_c_Å": {"PBEsol": [5.999, 5.999, 4.818], "r²SCAN": [6.001, 6.001, 4.8], "RPBE": [6.107, 6.107, 4.913]}, "volume_per_atom_Å3": {"PBEsol": 14.45, "r²SCAN": 14.4, "RPBE": 15.27}, "bulk_modulus_GPa": {"PBEsol": 109, "r²SCAN": 114, "RPBE": 94}, "elastic_constants_in_PBEsol_GPa": {"C11": 186, "C12": 78, "C13": 65, "C33": 194, "C44": 33, "C66": 54}}, "structure_in_PBEsol": {"point_group_within_0.04_Å": "422", "in_words": "One Ru has 2 Cu at 2.50 Å and 8 Al at 2.53 Å, and lies on a site of Cu, which in the perfect crystal has 10 neighbours at a mean 2.53 Å.", "nearest_atoms_Å": ["Ru 0.00 0.00 0.00", "Cu 0.00 0.00 2.50", "Cu 0.00 0.00 -2.50", "Al 2.03 -0.94 1.19", "Al 2.03 0.94 -1.19", "Al 0.94 2.03 1.19", "Al -2.03 0.94 1.19", "Al -0.94 -2.03 1.19", "Al 0.94 -2.03 -1.19", "Al -0.94 2.03 -1.19", "Al -2.03 -0.94 -1.19"]}, "Bader_charges_and_volumes_in_PBEsol": "Ru -3.60 e and 28.8 Å³; the perfect host's Al +0.90 e and 11.9 Å³; the perfect host's Cu -1.81 e and 19.5 Å³", "elastic_dipole_eV": {"PBEsol": [2.4, 2.4, 1.8, 0.0, 0.0, 0.0], "r²SCAN": [2.9, 2.9, 2.1, 0.0, 0.0, 0.0], "RPBE": [1.9, 1.9, 1.3, 0.0, 0.0, 0.0]}, "relaxation_volume_Å3": {"PBEsol": 3.3, "r²SCAN": 3.7, "RPBE": 2.9}, "slopes_of_the_formation_energy": {"meV_per_%_of_biaxial_strain": {"(0 0 1)": {"PBEsol": -37, "r²SCAN": -43, "RPBE": -30}}, "meV_per_%_of_strain_under_uniaxial_stress": {"[1 0 0]": {"PBEsol": -12, "r²SCAN": -14, "RPBE": -10}}}, "agreement_of_the_methods": "Each of the defect's volumes and slopes has 3 methods. Of the 3 that aren't close to zero, they agree on every sign, and their range is a median 28% of the largest size.", "series_in_PBEsol": {"hydrostatic_pressure": {"volume_change_%": [-1.5, 0.0, 1.5], "pressure_GPa": [1.69, 0.0, -1.58], "defect": {"change_in_formation_energy_meV": [35, 0, -32], "mean_distance_from_Ru_to_its_2_nearest_Cu_Å": [2.488, 2.501, 2.513]}}, "biaxial_strain_on_(0 0 1)": {"strain_%": [-2.0, -1.0, 0.0, 1.0, 2.0], "stress_GPa": [-4.53, -2.26, 0.0, 2.13, 4.16], "volume_change_per_unit_strain": 1.33, "defect": {"change_in_formation_energy_meV": [82, 38, 0, -37, -76], "mean_distance_from_Ru_to_its_2_nearest_Cu_Å": [2.53, 2.515, 2.501, 2.484, 2.469]}}, "uniaxial_stress_along_[1 0 0]": {"strain_%": [-1.0, 0.0, 1.0], "stress_GPa": [-1.43, 0.0, 1.45], "volume_change_per_unit_strain": 0.44, "defect": {"change_in_formation_energy_meV": [13, 0, -12], "mean_distance_from_Ru_to_its_2_nearest_Cu_Å": [2.506, 2.501, 2.496]}}}, "run_times": ["PBEsol relaxation, in the DFT code (96 atoms): 24 s on 32 vCPUs (AMD EPYC).", "PBEsol relaxation and search for lower states of the perfect supercell, in the DFT code (96 atoms): 37 s on 32 vCPUs (AMD EPYC).", "PBEsol relaxation and search for lower states, in the DFT code (96 atoms): 196 s on 32 vCPUs (AMD EPYC).", "PBEsol relaxations and searches for lower states under strain of the perfect supercell, in the DFT code, 3 runs (96 atoms): 70 to 139 s each on 32 vCPUs (AMD EPYC).", "PBEsol relaxations and searches for lower states under strain, in the DFT code, 3 runs (96 atoms): 401 to 762 s each on 32 vCPUs (AMD EPYC).", "r²SCAN relaxation and search for lower states of the perfect supercell, in the DFT code (96 atoms): 51 s on 32 vCPUs (AMD EPYC).", "r²SCAN relaxation and search for lower states, in the DFT code (96 atoms): 351 s on 32 vCPUs (AMD EPYC).", "RPBE relaxation and search for lower states of the perfect supercell, in the DFT code (96 atoms): 33 s on 32 vCPUs (AMD EPYC).", "RPBE relaxation and search for lower states, in the DFT code (96 atoms): 167 s on 32 vCPUs (AMD EPYC)."]}